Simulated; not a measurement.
{"formula": "C18H10F8", "space_group": "P-1", "property": "orbital make-up of the electronic states", "method": {"name": "r²SCAN+rVV10, with Löwdin's projections of the states", "program": "our DFT code", "known_error": "In our tests on 61 crystals, our DFT code and VASP agreed within 0.05 eV on a centre and 1 point on a share nine times in ten, but another choice of orbitals often changes a share by 10 to 60% of itself, and typically moves a centre by 0.1 eV, or by 0.3 for an early metal's d and 0.7 for a metal's p."}, "notes": ["Our DFT code projects the states on free atoms' orbitals, made orthogonal by Löwdin's method, and our own script averages over energy, so counts and shares are approximate.", "A shell's centre is the mean energy of the middle 80% of its filled states, over all its element's atoms, and its marks are the means around their 10% and 90% points. Its count includes its share of the bonds, so a formally empty shell has one too.", "Energies are from the valence-band top, and states are counted down to −12 eV. A shell may have gaps between its marks, so its centre is a mean and needn't be a level. Weight in a distant band can pull a mark far out, and the centre too.", "The shares of the highest filled and the lowest empty state are means over any states that are degenerate with them. Those within 0.3 eV can differ, since a flatter band nearby can outweigh that state.", "The rest of the states lies in shells that aren't named, such as most elements' outer s, or in no orbital, as between the atoms.", "The remaining notes are on the crystal's structure and ground state.", "In a crystal of molecules, the gap in r²SCAN+rVV10 was typically 35 to 45% narrower than by G₀W₀ in our tests."], "caution": "Some of these results are doubtful; see the notes after them.", "values": {"filled_shells": {"C 2p": {"electrons_per_atom": 2.6, "centre_eV": -5.71, "lower_mark_eV": -10.4, "upper_mark_eV": -1.8}, "H 1s": {"electrons_per_atom": 0.7, "centre_eV": -6.46, "lower_mark_eV": -10.2, "upper_mark_eV": -3.8}, "F 2p": {"electrons_per_atom": 5.1, "centre_eV": -6.87, "lower_mark_eV": -10.3, "upper_mark_eV": -4.9}}, "shares_within_0.3_eV_of_the_valence_band_top_percent": {"C 2p": 95, "F 2p": 4, "the rest": 1}, "shares_within_0.3_eV_of_the_conduction_band_bottom_percent": {"C 2p": 94, "F 2p": 3, "the rest": 3}, "shares_of_the_highest_filled_state_percent": {"C 2p": 96, "F 2p": 4, "the rest": 1}, "shares_of_the_lowest_empty_state_percent": {"C 2p": 94, "F 2p": 3, "the rest": 3}}, "structure": {"cell": {"a": 4.716, "b": 7.601, "c": 10.931, "alpha": 104.68, "beta": 96.3, "gamma": 103.74}, "sites": [["C", "2i", 0.0374, 0.4042, 0.3531], ["C", "2i", 0.0536, 0.2554, 0.4014], ["C", "2i", 0.1205, 0.0087, 0.0487], ["C", "2i", 0.1581, 0.9178, 0.6421], ["C", "2i", 0.2012, 0.6216, 0.7427], ["C", "2i", 0.2117, 0.4591, 0.7957], ["C", "2i", 0.3281, 0.1749, 0.1078], ["C", "2i", 0.3929, 0.9414, 0.7378], ["C", "2i", 0.4232, 0.7959, 0.7915], ["H", "2i", 0.1312, 0.8801, 0.073], ["H", "2i", 0.14, 0.0321, 0.6024], ["H", "2i", 0.2093, 0.5366, 0.3894], ["H", "2i", 0.305, 0.2961, 0.0767], ["H", "2i", 0.4419, 0.923, 0.2285], ["F", "2i", 0.0178, 0.695, 0.2621], ["F", "2i", 0.2029, 0.5019, 0.9227], ["F", "2i", 0.2847, 0.2808, 0.495], ["F", "2i", 0.4606, 0.4023, 0.7819]], "relaxed_in": "r²SCAN+rVV10", "starting_structure": "a measured one from the Crystallography Open Database"}, "ground_state": {"method": "r²SCAN+rVV10", "program": "our DFT code", "energy_above_hull_meV_per_atom": 262, "magnetic_order": "none"}, "notes_on_the_results": {"notes": ["What a shell has below the lowest energy that is counted, as in the 2s bands of N, O and F, is left out, so its count can be short. That limit may run through a band here, so the marks and centres of C 2p, H 1s and F 2p may depend on it.", "The remaining notes are on the crystal's structure and ground state.", "Its volume ends 5% smaller than in the measured structure from which it began. The calculation leaves out thermal and zero-point expansion."]}, "run_times": {"this_property": ["Our DFT code, r²SCAN+rVV10 single point with density of states (36 atoms, 72 k-points, 576-point k-mesh for the density of states): 73 s on 16 vCPUs (AMD EPYC)."]}}